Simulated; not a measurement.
{"formula": "C7H10O4S2", "space_group": "Cc", "property": "band gap", "method": {"name": "HSE06, without phonons or spin–orbit coupling, but for the values that name the coupling", "program": "dft", "known_error": "In our tests on crystals of molecules or rare-gas atoms, HSE06's gap was 2 to 4.6 eV narrower than our G₀W₀'s and 3.8 narrower than one measured band gap, though 0.3 above one edge of absorption."}, "notes": ["Coordinates of k are in the reciprocal axes of the conventional cell."], "structure": {"cell": {"a": 13.131, "b": 7.3, "c": 9.786, "beta": 100.77}, "sites": [["C", "4a", 0, 0.0284, 0], ["C", "4a", 0.06, 0.1191, 0.5882], ["C", "4a", 0.1467, 0.3877, 0.2148], ["C", "4a", 0.2742, 0.3976, 0.0758], ["C", "4a", 0.303, 0.1118, 0.9484], ["C", "4a", 0.3549, 0.2837, 0.0213], ["C", "4a", 0.362, 0.0621, 0.4597], ["H", "4a", 0.0474, 0.1031, 0.9382], ["H", "4a", 0.1022, 0.2081, 0.5287], ["H", "4a", 0.0822, 0.418, 0.1306], ["H", "4a", 0.1141, 0.0615, 0.6758], ["H", "4a", 0.1228, 0.2918, 0.2873], ["H", "4a", 0.1761, 0.5143, 0.2665], ["H", "4a", 0.32, 0.1641, 0.3902], ["H", "4a", 0.3741, 0.1118, 0.5673], ["H", "4a", 0.4387, 0.036, 0.4352], ["H", "4a", 0.4622, 0.378, 0.5619], ["O", "4a", 0.2154, 0.13, 0.8825], ["O", "4a", 0.2276, 0.2965, 0.1588], ["O", "4a", 0.2566, 0.4425, 0.5488], ["O", "4a", 0.4503, 0.2812, 0.8], ["S", "4a", 0.3983, 0.4178, 0.8773], ["S", "4a", 0.4657, 0.2471, 0.1613]], "relaxed_in": "r²SCAN+rVV10", "starting_structure": "a measured one from the Crystallography Open Database"}, "values": {"band_gap_eV": 4.36, "gap_type": "indirect, but nearly direct", "valence_top_at": "zone-boundary point k = (0.5, 0.5, 0)", "conduction_bottom_at": "zone-boundary point k = (1, 0, 0)", "least_direct_gap_eV": 4.39, "least_direct_gap_at": "zone-boundary point k = (1, 0, 0)", "band_gap_with_spin_orbit_eV": 4.36}, "ground_state": {"method": "r²SCAN+rVV10", "program": "dft", "energy_above_hull_meV_per_atom": 241, "band_gap_eV": 3.26, "magnetic_order": "none"}, "notes_on_the_results": {"notes": ["Spin–orbit coupling doesn't change the gap in r²SCAN on this structure, and so is taken not to change HSE06's.", "The remaining notes are on the crystal's structure and ground state.", "Its volume ends 6% smaller than in the measured structure from which it began. The calculation leaves out thermal and zero-point expansion."]}, "run_times": {"this_property": ["HSE06 single point with band energies (46 atoms, 18 k-points, bands at 4 k-points): 43 s on 16 vCPUs (AMD EPYC).", "r²SCAN single point, 2 runs (46 atoms): 6 s (30 k-points) and 15 s (90 k-points) on 16 vCPUs (AMD EPYC).", "r²SCAN single point with band energies, 2 runs (46 atoms, 30 k-points): 16 s (bands at 29 k-points) and 19 s (bands at 66 k-points) on 16 vCPUs (AMD EPYC).", "r²SCAN+SOC single point with band energies (46 atoms, 30 k-points, with a search for the band edges over many further k-points): 65 s on 16 vCPUs (AMD EPYC).", "Together these used 44 vCPU-minutes.", "Of these, the runs added for a study of the band edges with spin–orbit coupling (methods run: r²SCAN, r²SCAN+SOC) used 32 vCPU-minutes.", "A calculation may also rest on runs that weren't added for it."]}}